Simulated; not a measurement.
{"formula": "ZrMoZn", "space_group": "R-3m", "property": "orbital make-up of the electronic states", "method": {"name": "r²SCAN, with Löwdin's projections of the states", "program": "our DFT code", "known_error": "In our tests on 61 crystals, our DFT code and VASP agreed within 0.05 eV on a centre and 1 point on a share nine times in ten, but another choice of orbitals often changes a share by 10 to 60% of itself, and typically moves a centre by 0.1 eV, or by 0.3 for an early metal's d and 0.7 for a metal's p."}, "notes": ["Our DFT code projects the states on free atoms' orbitals, made orthogonal by Löwdin's method, and our own script averages over energy, so counts and shares are approximate.", "A shell's centre is the mean energy of the middle 80% of its filled states, over all its element's atoms, and its marks are the means around their 10% and 90% points. Its count includes its share of the bonds, so a formally empty shell has one too.", "In our tests against measurement (in arXiv:1505.05245 and arXiv:2007.11150), r²SCAN put the d states of Zn and Cd 1.6 to 3.2 eV too high.", "Energies are from the Fermi level, and states are counted down to −17 eV. A shell may have gaps between its marks, so its centre is a mean and needn't be a level. Weight in a distant band can pull a mark far out, and the centre too.", "Densities of states are of both spins, and are converged to about 5%, except beside narrow peaks and in dips. Those at the Fermi level are averaged over about 0.1 eV, so beside a steep edge they take in its tail.", "The rest of the states lies in shells that aren't named, such as most elements' outer s, or in no orbital, as between the atoms. Most metals' empty p shells aren't projected on, so their neighbours' counts and shares take in part of that weight.", "The remaining notes are on the crystal's structure and ground state.", "r²SCAN can give a metal moments that are too large, or that the real one lacks, and can choose the wrong order."], "structure": {"cell": {"a": 5.333, "c": 38.497}, "sites": [["Zr", "6c", 0, 0, 0.2367], ["Zr", "6c", 0, 0, 0.3207], ["Zr", "6c", 0, 0, 0.4577], ["Mo", "3a", 0, 0, 0], ["Mo", "6c", 0, 0, 0.1118], ["Mo", "9d", 0.5, 0, 0.5], ["Zn", "18h", 0.1617, 0.8383, 0.6111]], "relaxed_in": "r²SCAN", "starting_structure": "a calculated one from the Alexandria database"}, "values": {"filled_shells": {"Zr 4d": {"electrons_per_atom": 3.2, "centre_eV": -1.68, "lower_mark_eV": -4.3, "upper_mark_eV": -0.4}, "Mo 4d": {"electrons_per_atom": 5.4, "centre_eV": -2.23, "lower_mark_eV": -4.1, "upper_mark_eV": -0.7}, "Zn 3d": {"electrons_per_atom": 9.9, "centre_eV": -7.29, "lower_mark_eV": -7.7, "upper_mark_eV": -6.9}}, "states_at_the_fermi_level_per_eV_per_atom": 0.68, "mean_states_per_eV_per_atom_in_ranges_from_the_fermi_level": {"−1.5 to 0 eV": 0.89, "−0.3 to 0 eV": 0.57, "0 to 0.3 eV": 0.68, "0 to 1.5 eV": 0.77}, "shares_at_the_fermi_level_percent": {"Zr 4d": 41, "Mo 4d": 37, "Zn 3d": 1, "the rest": 21}, "states_at_the_fermi_level_per_eV_per_atom_of_its_element": {"Zr 4d": 0.84, "Mo 4d": 0.77, "Zn 3d": 0.02}}, "ground_state": {"method": "r²SCAN", "program": "our DFT code", "energy_above_hull_meV_per_atom": 84, "magnetic_order": "antiferromagnetic"}, "notes_on_the_results": {"notes": ["Within 1.5 eV of the Fermi level the density of states, per eV and atom and averaged over about 0.1 eV, is highest (1.09) at −1.10 eV. Within 1.5 eV of the Fermi level it is lowest (0.52) at −0.20 eV."]}, "run_times": {"this_property": ["Our DFT code, r²SCAN single point with density of states, 2 runs (36 atoms, 8×8×8 k-mesh, 14×14×14 k-mesh for the density of states, spin-polarised): 20 to 37 min each on 16 vCPUs (Intel Xeon)."]}}